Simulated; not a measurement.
{"formula": "HfZrTiNi2Pd2As4", "space_group": "Pm", "property": "plasma frequency and Fermi velocity", "method": {"name": "r²SCAN", "program": "The DFT code and BoltzTraP2 26.3.1", "known_error": "In our tests on 28 metals, its plasma frequencies missed the measured ones by 13% in the median and were mostly too high, most of all in the magnets Fe and FeSn, at 1.7 and 2.6 times the measured."}, "notes": ["BoltzTraP2 interpolated the bands from 323 irreducible k-points. The sums over the Fermi surface are at 300 K, without spin–orbit coupling. The plasma frequency is Drude's, unscreened. All electrons are taken to have one mean free path λ, which isn't calculated. Correlations that make electrons heavier are left out."], "caution": "Some of these results are doubtful; see the notes after them.", "structure": {"cell": {"a": 6.398, "b": 3.816, "c": 7.461, "beta": 91.08}, "sites": [["Hf", "1a", 0, 0, 0], ["Zr", "1b", 0.4438, 0.5, 0.4982], ["Ti", "1b", 0.9388, 0.5, 0.636], ["Ni", "1a", 0.6125, 0, 0.7615], ["Ni", "1b", 0.3252, 0.5, 0.8673], ["Pd", "1a", 0.1235, 0, 0.3739], ["Pd", "1b", 0.8373, 0.5, 0.2467], ["As", "1a", 0.231, 0, 0.7016], ["As", "1a", 0.7307, 0, 0.4588], ["As", "1b", 0.2601, 0.5, 0.1731], ["As", "1b", 0.7028, 0.5, 0.925]], "relaxed_in": "r²SCAN", "starting_structure": "a calculated one from the Open Quantum Materials Database"}, "values": {"plasma_frequency_eV": 1.17, "rms_fermi_velocity_1e5_m_per_s": 2.38, "resistivity_times_mean_free_path_1e-16_ohm_m2": 94.2, "lowest_plasma_frequency_eV": 1.05, "highest_plasma_frequency_eV": 1.28, "resistivity_times_mean_free_path_along_best_axis_1e-16_ohm_m2": 79.2, "resistivity_times_mean_free_path_along_worst_axis_1e-16_ohm_m2": 116}, "ground_state": {"method": "r²SCAN", "program": "dft", "energy_above_hull_meV_per_atom": 27, "magnetic_order": "none"}, "notes_on_the_results": {"notes": ["The plasma frequency is 1.28 eV at 8° from [101], 1.16 along b and 1.05 along [10−1], with a root mean square of 1.17. On their own k-mesh, these sums have 0.15 states per eV and atom at the Fermi level.", "The resistivity times λ is 79.2 × 10⁻¹⁶ Ω m² at 7° from [101], 94.2 along b and 116 along [10−1], with a harmonic mean of 94.2.", "In this method it has few carriers, whose number rests on a slight overlap of the bands, so these figures are only rough."]}, "run_times": {"this_property": ["r²SCAN single point with band energies, 3 runs (11 atoms, 240 k-points): from 33 s (bands at 323 k-points) to 44 s (bands at 320 k-points) on 16 vCPUs (Intel Xeon), summing to 2.0 min.", "BoltzTraP2, band interpolation and Boltzmann transport, 2 runs (11 atoms, 4 bands): 2 s (120 irreducible k-points) and 2 s (323 irreducible k-points) on 4 vCPUs (AMD EPYC).", "Together these used 32 vCPU-minutes."]}}